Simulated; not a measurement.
{"material": "amorphous Tm₀.₉Zn₀.₁O₁.₄₅ on Ge", "family": "amorphous insulators on silicon, germanium and other cubic channels", "design": {"channel": "Ge", "host": "Tm", "guest": "Zn", "share": 0.1, "nitrogen": 0}, "what": "one cell of amorphous Tm₀.₉Zn₀.₁O₁.₄₅", "formula": "Tm36Zn4O58", "method": "Quenched from the melt with the learned potential PET-MAD, which also gave the vibrations, and relaxed with its cell in r²SCAN (our DFT code). The gap with vibrations is from one snapshot, so its difference from the gap at rest is noisy. A gap is at Γ. It passes over one filled level for every 20 anions, and up to as many empty ones that are spread over fewer than ten atoms. The optical permittivity is from r²SCAN in VASP.", "check_against_measurements": {"summary": "This method failed its check, against internal photoemission from one group on 12 channels and photoemission from seven groups on silicon. Between channels, a change in the insulator's conduction edge over the channel's valence edge was 0.68 eV off (root mean square), where 0.5 was allowed and predicting no change gives 0.70. A change of insulator was 0.69 eV off for electrons, against 0.64, and 0.87 for holes, against 0.92. Without silica, both were about twice as far off as predicting no change. Against internal photoemission, the conduction edges of insulators other than silica lay 0.5 eV too low on silicon, on average, and 0.5 eV too high on germanium. Barriers for holes were 0.7 eV too high on average, and Al₂O₃'s and HfO₂'s on silicon 0.9 to 2.3 eV too high. Nine of the alloy channels weren't compared, SiGe among them. The channel's gap, which the barrier for electrons subtracts, is unchecked, as are the density, the permittivity and the bonds.", "properties": {}}, "known_limit": "Where our DFT code holds a lanthanide's 4f shell in the core, it uses pslibrary's PAW files with an added f projector. That projector was set by agreement with VASP, so a repeat in VASP isn't wholly independent.", "caveats": ["The learned potential treated Tm as Lu. DFT has Tm with its 4f shell in the core, so the edges leave out any 4f levels.", "By our own rule, a cell is partly crystallised if its cations' strongest Bragg peak is over half a perfect crystal's. Glassy ones have 0.15 to 0.4 of it, and some lie between.", "The hybrid's gaps of these glasses can miss those of real films by about 2 eV either way. Silica's is 9.9 eV against a measured 8.9 (Afanas'ev and Stesmans, 2000)."], "quench_ps": 14.4, "partly_crystallised": false, "density_g_cm3": 8.769, "optical_permittivity_zz": 3.794, "gap_ev": {"r2scan": 3.862, "hse06": 4.879, "dielectric_dependent_pbe0": 5.735, "dielectric_dependent_pbe0_with_vibrations": 5.399}, "cations": {"Tm": {"anions_around": 6.028, "median_bond_angstrom": 2.223}, "Zn": {"anions_around": 4.0, "median_bond_angstrom": 1.968}}, "largest_force_left_ev_angstrom": 0.014, "structure_from_learned_potential": {"lattice_angstrom": [[11.093, 0.0, 0.0], [0.0, 11.093, 0.0], [0.0, 0.0, 11.093]], "sites_fractional": [["O", 0.9328, 0.9227, 0.5084], ["Tm", 0.7604, 0.5698, 0.4099], ["O", 0.3276, 0.9877, 0.8947], ["O", 0.3696, 0.878, 0.1298], ["Tm", 0.4177, 0.3985, 0.1567], ["Tm", 0.0222, 0.6195, 0.5949], ["O", 0.0617, 0.4555, 0.2274], ["Tm", 0.1345, 0.3163, 0.114], ["O", 0.3127, 0.5871, 0.5533], ["O", 0.0863, 0.5139, 0.7522], ["Tm", 0.4702, 0.8277, 0.9642], ["O", 0.5725, 0.5957, 0.6229], ["Zn", 0.4312, 0.9728, 0.7415], ["O", 0.4807, 0.2355, 0.0323], ["O", 0.8682, 0.3477, 0.7101], ["Tm", 0.1891, 0.8396, 0.1035], ["Tm", 0.4163, 0.651, 0.7171], ["Tm", 0.9328, 0.1878, 0.6356], ["O", 0.429, 0.0762, 0.6014], ["Tm", 0.712, 0.7325, 0.6954], ["O", 0.6068, 0.9023, 0.3234], ["O", 0.4009, 0.8073, 0.4108], ["Tm", 0.915, 0.7617, 0.9434], ["Tm", 0.8799, 0.0895, 0.1396], ["O", 0.6151, 0.1276, 0.4614], ["O", 0.5859, 0.6276, 0.3581], ["O", 0.3519, 0.8323, 0.6764], ["O", 0.5706, 0.7213, 0.8374], ["O", 0.3035, 0.7193, 0.8985], ["Tm", 0.2227, 0.4189, 0.6279], ["Tm", 0.423, 0.0657, 0.0872], ["O", 0.0251, 0.1955, 0.2333], ["Tm", 0.705, 0.849, 0.16], ["O", 0.8348, 0.4232, 0.314], ["O", 0.2225, 0.1226, 0.079], ["O", 0.6647, 0.4126, 0.5006], ["O", 0.8619, 0.2009, 0.4581], ["O", 0.2772, 0.4141, 0.0179], ["O", 0.1048, 0.7129, 0.4283], ["Tm", 0.185, 0.5593, 0.3342], ["Tm", 0.2028, 0.8607, 0.8068], ["Tm", 0.4239, 0.7143, 0.2404], ["Tm", 0.7071, 0.4496, 0.6816], ["O", 0.5268, 0.3477, 0.3081], ["O", 0.5729, 0.034, 0.8031], ["O", 0.8417, 0.9232, 0.0313], ["Tm", 0.1991, 0.5564, 0.915], ["O", 0.226, 0.6808, 0.1873], ["Tm", 0.745, 0.0062, 0.8754], ["Tm", 0.2419, 0.8149, 0.5139], ["O", 0.0148, 0.5813, 0.989], ["O", 0.7991, 0.4352, 0.026], ["O", 0.3365, 0.4912, 0.7833], ["O", 0.8048, 0.1622, 0.9601], ["O", 0.0545, 0.2874, 0.9366], ["O", 0.395, 0.0997, 0.2785], ["O", 0.5843, 0.3226, 0.7639], ["Tm", 0.9979, 0.3266, 0.3817], ["Tm", 0.4788, 0.4885, 0.4597], ["O", 0.8447, 0.8481, 0.7844], ["O", 0.2376, 0.0049, 0.4563], ["O", 0.8347, 0.9576, 0.2765], ["Tm", 0.6784, 0.283, 0.0318], ["O", 0.0989, 0.0439, 0.7299], ["O", 0.3584, 0.3224, 0.5244], ["Zn", 0.9694, 0.9092, 0.6731], ["O", 0.6543, 0.8639, 0.5663], ["Tm", 0.1907, 0.0942, 0.2778], ["Tm", 0.7599, 0.9957, 0.4565], ["O", 0.0996, 0.7823, 0.6673], ["Zn", 0.5773, 0.7719, 0.4479], ["O", 0.095, 0.9343, 0.2324], ["O", 0.8318, 0.6189, 0.5801], ["O", 0.5523, 0.7136, 0.0953], ["Tm", 0.4231, 0.3438, 0.8729], ["O", 0.7934, 0.6883, 0.0713], ["Tm", 0.7004, 0.2762, 0.3628], ["O", 0.5381, 0.4518, 0.0085], ["Tm", 0.1715, 0.1414, 0.8896], ["O", 0.7819, 0.5779, 0.8191], ["O", 0.733, 0.1983, 0.1906], ["O", 0.8716, 0.681, 0.2987], ["O", 0.2785, 0.2427, 0.7711], ["O", 0.7803, 0.0808, 0.6781], ["Tm", 0.4646, 0.9977, 0.4207], ["Tm", 0.6004, 0.1568, 0.6585], ["Tm", 0.6592, 0.592, 0.9746], ["Tm", 0.9337, 0.432, 0.8723], ["O", 0.0863, 0.4746, 0.4864], ["Tm", 0.9749, 0.8363, 0.3445], ["O", 0.5933, 0.9602, 0.0367], ["O", 0.3729, 0.5327, 0.2957], ["O", 0.1008, 0.2465, 0.5443], ["Zn", 0.3903, 0.2552, 0.3697], ["Tm", 0.9013, 0.5421, 0.1572], ["O", 0.2592, 0.3006, 0.2612], ["Tm", 0.2452, 0.138, 0.601], ["O", 0.0812, 0.8508, 0.9488]]}, "structure_after_r2scan": {"lattice_angstrom": [[11.031, 0.076, -0.161], [0.076, 11.21, 0.065], [-0.161, 0.065, 11.137]], "sites_fractional": [["O", 0.9579, 0.926, 0.505], ["Tm", 0.7552, 0.5722, 0.4121], ["O", 0.3379, 0.9889, 0.8882], ["O", 0.3682, 0.8694, 0.1129], ["Tm", 0.4159, 0.4085, 0.1515], ["Tm", 0.0146, 0.6293, 0.6029], ["O", 0.0643, 0.4707, 0.2473], ["Tm", 0.1237, 0.3529, 0.1107], ["O", 0.3101, 0.5723, 0.5396], ["O", 0.0819, 0.5177, 0.7565], ["Tm", 0.4739, 0.819, 0.9579], ["O", 0.5703, 0.6005, 0.6155], ["Zn", 0.4323, 0.9733, 0.7391], ["O", 0.4762, 0.2253, 0.0216], ["O", 0.8619, 0.3437, 0.7147], ["Tm", 0.1783, 0.8695, 0.1093], ["Tm", 0.409, 0.6558, 0.7036], ["Tm", 0.9444, 0.1915, 0.6463], ["O", 0.4405, 0.0765, 0.6001], ["Tm", 0.7086, 0.7357, 0.6936], ["O", 0.5685, 0.8738, 0.2963], ["O", 0.3904, 0.8087, 0.4286], ["Tm", 0.9186, 0.7424, 0.9426], ["Tm", 0.888, 0.0815, 0.1542], ["O", 0.6224, 0.1228, 0.4612], ["O", 0.5784, 0.6264, 0.3588], ["O", 0.3395, 0.8413, 0.6703], ["O", 0.5724, 0.7134, 0.8306], ["O", 0.3217, 0.7174, 0.8763], ["Tm", 0.2164, 0.4219, 0.6293], ["Tm", 0.4324, 0.0552, 0.0893], ["O", 0.0272, 0.2178, 0.2295], ["Tm", 0.7085, 0.8299, 0.1665], ["O", 0.8311, 0.4259, 0.3172], ["O", 0.2226, 0.0771, 0.0771], ["O", 0.6629, 0.4139, 0.4998], ["O", 0.868, 0.2024, 0.4638], ["O", 0.2756, 0.4279, 0.0111], ["O", 0.0907, 0.7199, 0.4465], ["Tm", 0.1864, 0.5799, 0.3545], ["Tm", 0.2045, 0.8637, 0.8102], ["Tm", 0.4237, 0.7321, 0.2446], ["Tm", 0.7019, 0.4503, 0.6811], ["O", 0.5242, 0.3507, 0.3069], ["O", 0.5902, 0.0098, 0.7903], ["O", 0.8635, 0.9041, 0.0418], ["Tm", 0.1982, 0.5734, 0.9077], ["O", 0.2049, 0.7339, 0.2355], ["Tm", 0.7513, 0.9901, 0.8946], ["Tm", 0.2222, 0.844, 0.512], ["O", 0.022, 0.548, 0.006], ["O", 0.7989, 0.427, 0.0261], ["O", 0.3355, 0.4962, 0.7766], ["O", 0.8067, 0.1477, 0.9729], ["O", 0.0578, 0.2829, 0.9384], ["O", 0.4001, 0.097, 0.2754], ["O", 0.5856, 0.3161, 0.7598], ["Tm", 0.9981, 0.3353, 0.3885], ["Tm", 0.4737, 0.4886, 0.4512], ["O", 0.847, 0.841, 0.7896], ["O", 0.2405, 0.0252, 0.4481], ["O", 0.817, 0.9542, 0.2868], ["Tm", 0.6795, 0.2745, 0.034], ["O", 0.0926, 0.0456, 0.7485], ["O", 0.3488, 0.3163, 0.5114], ["Zn", 0.9631, 0.917, 0.6783], ["O", 0.6632, 0.8665, 0.5511], ["Tm", 0.1895, 0.109, 0.2663], ["Tm", 0.7815, 0.0055, 0.4725], ["O", 0.0951, 0.7881, 0.6758], ["Zn", 0.5711, 0.7674, 0.451], ["O", 0.0625, 0.9652, 0.2277], ["O", 0.8245, 0.6234, 0.5816], ["O", 0.5499, 0.701, 0.0921], ["Tm", 0.4254, 0.3471, 0.8674], ["O", 0.793, 0.6767, 0.0646], ["Tm", 0.7007, 0.2757, 0.3659], ["O", 0.5417, 0.4408, 0.0047], ["Tm", 0.1825, 0.1453, 0.8918], ["O", 0.7879, 0.5776, 0.8193], ["O", 0.7374, 0.1987, 0.1969], ["O", 0.8529, 0.689, 0.2925], ["O", 0.281, 0.2483, 0.7663], ["O", 0.8, 0.0696, 0.6718], ["Tm", 0.47, 0.993, 0.4198], ["Tm", 0.6132, 0.1477, 0.6612], ["Tm", 0.6559, 0.5846, 0.9693], ["Tm", 0.9332, 0.4268, 0.8755], ["O", 0.0759, 0.4845, 0.4952], ["Tm", 0.9726, 0.8355, 0.337], ["O", 0.6057, 0.9481, 0.0333], ["O", 0.3651, 0.5425, 0.2818], ["O", 0.1017, 0.2579, 0.554], ["Zn", 0.3925, 0.2518, 0.3576], ["Tm", 0.8941, 0.5367, 0.1632], ["O", 0.268, 0.2951, 0.2303], ["Tm", 0.264, 0.1563, 0.591], ["O", 0.1044, 0.7856, 0.9538]]}, "run_times": ["r²SCAN and HSE06 on the channel's crystal in our DFT code (8 atoms): 44 s on 16 vCPUs (Intel Xeon).", "melt, quench and vibrations of the glass with PET-MAD, 6 runs (98 atoms): 1,172 to 2,228 s each on 4 vCPUs (AMD EPYC, Intel Xeon).", "r²SCAN relaxation of the glass in our DFT code, 6 runs (98 atoms): 175 to 570 s each on 16 vCPUs (AMD EPYC, Intel Xeon).", "levels of the glass in our DFT code, once with HSE06 and twice with dielectric-dependent PBE0, 6 runs (98 atoms): 226 to 388 s each on 16 vCPUs (AMD EPYC, Intel Xeon).", "melt and quench of the insulator on the channel with PET-MAD, 10 runs (229 atoms): 565 to 1,165 s each on 16 vCPUs (AMD EPYC, Intel Xeon).", "r²SCAN relaxation of the stack in our DFT code, 10 runs (229 atoms): 271 to 561 s each on 16 vCPUs (AMD EPYC, Intel Xeon)."]}